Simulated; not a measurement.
{"formula": "K2PmPuTe4", "space_group": "P2/m", "property": "refractive index and optical absorption", "method": {"name": "r²SCAN+rVV10 by independent particles, moved to HSE06's gap, without excitons, local fields, phonons or spin–orbit coupling", "program": "our DFT code", "known_error": "We have no test on magnets or with 4f electrons held in the core, and in our tests on 54 other crystals with direct gaps over 1.2 eV, it missed the refractive index measured below the gap by 3% on average."}, "notes": ["Spin–orbit coupling, which is left out, splits a partly filled f shell, and may change the gap and this spectrum markedly.", "The onsets share the error of HSE06's gap. We have no test on such magnets, and in our tests on four magnetic dioxides of actinides HSE06 missed the measured gap by 0.3 eV on average.", "The remaining notes are on the crystal's structure and ground state.", "Pm is calculated as trivalent, with its 4f electrons held in the core, so their moment and levels are left out. Its PAW file is pslibrary's, regenerated with an added f projector that was set by agreement with VASP.", "A partly filled 5f shell has several states in r²SCAN, and a calculation can end in one that is up to 0.1 eV per atom above the lowest, with another gap and another ranking of the magnetic orders.", "With moments on an open 5f shell, the gap in r²SCAN+rVV10 was typically one to two thirds of HSE06's in our tests, both without spin–orbit coupling, which may narrow them.", "With spin–orbit coupling a gap in r²SCAN+rVV10 is usually too narrow, so it needn't be nearer the real one than the gap without.", "The ground state's values with spin–orbit coupling are our DFT code's without it, plus the changes that VASP finds in r²SCAN, since our DFT code can't add it with our PAW files that hold 4f electrons in the core.", "r²SCAN+rVV10 can choose the wrong magnetic order, or give one to a crystal that really has none."], "caution": "Some of these results are doubtful; see the notes after them.", "structure": {"cell": {"a": 7.886, "b": 4.592, "c": 8.492, "beta": 108.23}, "sites": [["K", "1a", 0, 0, 0], ["K", "1e", 0.5, 0.5, 0], ["Pm", "1f", 0, 0.5, 0.5], ["Pu", "1g", 0.5, 0, 0.5], ["Te", "2m", 0.2395, 0, 0.7164], ["Te", "2n", 0.2624, 0.5, 0.2851]], "relaxed_in": "r²SCAN+rVV10", "starting_structure": "a calculated one from the Alexandria database"}, "values": {"refractive_index_at_long_wavelengths": 2.44, "electronic_permittivity": 5.94, "refractive_index_at_589_nm": 2.75, "refractive_index_at_589_nm_by_polarisation": {"perpendicular to the ab plane": 2.47, "along b": 2.86, "along a": 2.9}, "birefringence_at_long_wavelengths": 0.217, "birefringence_at_589_nm": 0.432, "abbe_number": null, "onset_of_direct_absorption_at_1_per_μm_eV": 2.0, "onset_above_band_gap_eV": 0.17, "onset_of_direct_absorption_at_10_per_μm_eV": 2.69, "direct_absorption_at_589_nm_per_μm": 1.6, "efficiency_of_an_ideal_solar_cell_0.5_μm_thick_by_direct_absorption_percent": 20.3}, "ground_state": {"method": "r²SCAN+rVV10", "program": "our DFT code", "energy_above_hull_meV_per_atom": 0, "magnetic_order_without_4f_moments": "antiferromagnetic"}, "notes_on_the_results": {"notes": ["Every transition is moved up by 0.95 eV, which makes the least direct gap 1.84 eV, as in HSE06. That is also its band gap.", "The transition across r²SCAN+rVV10's least direct gap is forbidden or nearly so: its Kane energy 2|p|²/m is under 0.01 eV. The first transition at that point whose mean Kane energy is 1 eV or more lies 1.60 eV higher.", "Some polarisation reaches 1 per μm at 1.94 eV, and at 2.52 eV all of them do, a spread of 0.58 eV. The first polarisation lies along a and the last nearly perpendicular to the ab plane, 83° apart.", "Up to 9 eV, the mean ε₂, smoothed by 0.1 eV, has peaks of 6.6 at 3.7 eV and 8.4 at 6.3 eV.", "Light of 589 nm lies above the direct gap, so the index there is the real part of a complex one, which we haven't tested and which can change fast with the wavelength. The mean index rises by 0.2483 from 656 to 486 nm, for an Abbe number of 7.1, which doesn't count, since the crystal absorbs at or near those wavelengths.", "Sunlight (AM1.5G) offers 18.7 mA/cm² above the band gap of 1.84 eV, of which a film 500 nm thick on a mirror, with no reflection at its front, absorbs 14.4. With only the radiative loss of a perfect absorber with that gap, a film's efficiency would be 20.3%. That is as uncertain as the absorption near the edge.", "The shift exceeds the gap that it corrects, so the strength of the absorption near the edge is uncertain. Where that absorption is strong, the index is uncertain too, even at long wavelengths. In a magnet one shift for all transitions is crude, and those within an ion's own shell, which colour many such crystals, are missing. With Pu, spin–orbit coupling could lower the edge by anything from almost nothing to about 1.2 eV, and no value from this spectrum is corrected for that. If p, d or f levels of Pu and Te form a band edge, spin–orbit coupling mixes them, which can brighten a weak or forbidden transition, though not one that parity forbids, and can shrink the spread between polarisations. The 4f electrons of Pm are held in the core, so every transition from or to them is missing, and the real crystal can absorb light below these onsets. r²SCAN+rVV10 misplaces the f levels of Pu, so the transitions from or to them are unreliable.", "The remaining notes are on the crystal's structure and ground state.", "The ground state's moments on plutonium are the spins alone, without the orbital moments that spin–orbit coupling brings. The real moments on plutonium, and their order, may be quite different, or they may vanish.", "The ground state's band edges weren't searched for again with spin–orbit coupling, so its gap with that may be too wide."]}, "run_times": {"this_property": ["Our DFT code, HSE06 single point with band energies (16 atoms, 16 k-points, bands at 6 k-points, spin-polarised): 14 min on 16 vCPUs (AMD EPYC).", "Our DFT code, HSE06 single point with band energies (16 atoms, 16 k-points, bands at 6 k-points, spin-polarised): 40 min on 32 vCPUs (AMD EPYC).", "Our DFT code, PBEsol+U single point, 2 runs (16 atoms, 6 k-points, spin-polarised): 13 to 33 s each on 4 vCPUs (AMD EPYC).", "Our DFT code, PBEsol+U search for the lowest filling of the orbitals (16 atoms, 6 k-points, spin-polarised, light settings): 2.4 min on 4 vCPUs (AMD EPYC).", "Our DFT code, r²SCAN+rVV10 single point with independent-particle optics, 2 runs (16 atoms, 4×4×4 k-mesh, spin-polarised): 99 s (1 k-point for the optics, 62 empty bands) and 35 min (133 empty bands, k·p interpolation between the k-points) on 16 vCPUs (AMD EPYC).", "Together these used 35 vCPU-hours."]}}